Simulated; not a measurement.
{"formula": "Cu(NO3)2", "space_group": "P-1", "property": "phonon spectrum", "method": {"name": "harmonic phonons by finite displacements in r²SCAN+rVV10", "program": "The DFT code for the forces and phonopy 4.13 for the dynamical matrices, with our own scripts for the force constants, their interpolation and the sums", "known_error": "In our tests of r²SCAN on magnetic insulators, mostly with a U, the highest optical frequency at Γ, without any longitudinal shift, was typically 1% from the measured one and at worst 35% (17 crystals), and the entropy, which lacks the spins' part, up to 22% too low (4). Those tests had phonopy's usual interpolation, and not this one, which hasn't been tested against measurement. It's least sure for the softest sound waves, which it can make too stiff or too soft, and so for the displacements, above all in layers, chains or molecules."}, "notes": ["The force constants are from frozen waves at 8 distinct wavevectors, on a superlattice that is at least 9 Å across. 2 further waves were calculated apart, and the interpolation doesn't use them.", "The LO–TO splitting is from Born charges and ε∞ found by perturbation theory with PBEsol+U, on the crystal as relaxed in PBEsol+U, with a U of 7 eV on Cu, so the longitudinal modes and the highest frequency are less sure than the rest.", "The optical frequencies at Γ are without the shift of the longitudinal modes.", "The sums over the modes are given whether or not the crystal survives to each temperature, and leave out anharmonicity, thermal expansion and the spins' part.", "An instability between the calculated wavevectors could be missed, as could a weak one to a uniform strain.", "The Debye temperature is that of a Debye spectrum with the same mean frequency, and can lie far from the usual one, which rests on the sound waves.", "Wavevectors q are in the reciprocal axes of the conventional cell.", "The remaining notes are on the crystal's structure and ground state.", "Without a U, the gap in r²SCAN+rVV10 of a compound with moments on an open d shell can be several times too narrow.", "r²SCAN+rVV10 can choose the wrong magnetic order, or give one to a crystal that really has none."], "caution": "Some of these results are doubtful; see the notes after them.", "values": {"has_imaginary_modes": false, "highest_frequency_cm-1": 1528, "optical_frequencies_at_gamma_cm-1": [126, 128, 160, 168, 200, 213, 216, 248, 276, 324, 334, 368, 727, 732, 734, 748, 797, 797, 1065, 1068, 1249, 1249, 1424, 1454], "highest_longitudinal_frequency_at_gamma_cm-1": 1524, "frequencies_at_zone_boundary_cm-1": {"q = (0, 0, 1/2)": [36, 50, 84, 120, 146, 156, 175, 202, 218, 220, 228, 266, 325, 329, 379, 727, 731, 734, 749, 798, 799, 1066, 1067, 1239, 1258, 1434, 1447], "q = (0, 1/2, 1/2)": [68, 79, 121, 124, 144, 187, 190, 202, 213, 214, 224, 273, 336, 337, 374, 726, 729, 729, 743, 796, 801, 1065, 1066, 1249, 1278, 1464, 1495], "q = (0, 1/2, 0)": [69, 87, 106, 124, 128, 167, 180, 192, 208, 228, 251, 268, 340, 341, 373, 726, 729, 729, 744, 796, 800, 1065, 1067, 1234, 1295, 1464, 1528], "q = (1/2, 0, 0)": [83, 106, 122, 139, 144, 154, 189, 208, 209, 257, 266, 272, 314, 322, 369, 714, 726, 741, 742, 798, 799, 1059, 1065, 1274, 1367, 1437, 1491], "q = (1/2, 0, 1/2)": [84, 110, 132, 145, 148, 174, 182, 217, 227, 228, 264, 268, 309, 328, 365, 715, 725, 741, 742, 797, 801, 1059, 1065, 1286, 1348, 1451, 1459], "q = (1/2, 1/2, 0)": [84, 102, 114, 144, 150, 164, 181, 196, 228, 238, 268, 273, 302, 334, 377, 715, 724, 740, 743, 796, 800, 1059, 1066, 1284, 1319, 1449, 1504], "q = (1/2, 1/2, 1/2)": [90, 110, 117, 150, 150, 169, 180, 190, 218, 246, 270, 279, 306, 327, 370, 714, 725, 742, 742, 798, 799, 1059, 1065, 1280, 1334, 1459, 1464]}, "dispersion_cm-1": {"(ζ, 0, 0)": {"ζ = 0": [0, 0, 0, 127, 128, 160, 176, 204, 216, 219, 248, 276, 334, 341, 379, 727, 732, 734, 748, 797, 797, 1066, 1068, 1249, 1377, 1437, 1454], "ζ = 1/4*": [45, 61, 115, 127, 144, 166, 180, 193, 212, 241, 253, 281, 318, 341, 367, 723, 727, 737, 745, 797, 799, 1062, 1068, 1264, 1370, 1435, 1476], "ζ = 1/2": [83, 106, 122, 139, 144, 154, 189, 208, 209, 257, 266, 272, 314, 322, 369, 714, 726, 741, 742, 798, 799, 1059, 1065, 1274, 1367, 1437, 1491]}, "(0, ζ, 0)": {"ζ = 0": [0, 0, 0, 128, 137, 160, 175, 213, 216, 220, 248, 276, 326, 334, 375, 727, 732, 734, 748, 797, 797, 1068, 1069, 1249, 1255, 1454, 1524], "ζ = 1/4*": [39, 51, 84, 126, 139, 170, 176, 205, 207, 224, 250, 273, 329, 340, 374, 726, 729, 731, 747, 796, 799, 1067, 1068, 1235, 1281, 1459, 1526], "ζ = 1/2": [69, 87, 106, 124, 128, 167, 180, 192, 208, 228, 251, 268, 340, 341, 373, 726, 729, 729, 744, 796, 800, 1065, 1067, 1234, 1295, 1464, 1528]}, "(0, 0, ζ)": {"ζ = 0": [0, 0, 0, 128, 135, 160, 168, 200, 216, 217, 248, 276, 325, 334, 375, 727, 732, 734, 748, 797, 800, 1065, 1068, 1249, 1249, 1427, 1454], "ζ = 1/4*": [25, 32, 58, 124, 145, 155, 171, 203, 212, 221, 240, 271, 327, 330, 377, 727, 732, 734, 749, 797, 800, 1065, 1068, 1242, 1255, 1430, 1451], "ζ = 1/2": [36, 50, 84, 120, 146, 156, 175, 202, 218, 220, 228, 266, 325, 329, 379, 727, 731, 734, 749, 798, 799, 1066, 1067, 1239, 1258, 1434, 1447]}}, "density_of_states": {"bin_width_cm-1": 100, "percent_of_modes": [7, 20, 17, 11, 0, 0, 0, 21, 1, 0, 7, 0, 5, 2, 7, 1]}, "mean_frequency_cm-1": 565, "mean_frequency_by_element_cm-1": {"Cu": 186, "N": 927, "O": 507}, "debye_temperature_of_the_mean_frequency_K": 1084, "widest_gap_cm-1": 332, "branch_groups": [{"branches": 12, "range_cm-1": [0, 282], "kinetic_energy_percent": {"O": 71, "Cu": 19}}, {"branches": 3, "range_cm-1": [299, 382], "kinetic_energy_percent": {"O": 69, "Cu": 23}}, {"branches": 4, "range_cm-1": [714, 749], "kinetic_energy_percent": {"O": 92}}, {"branches": 2, "range_cm-1": [796, 801], "kinetic_energy_percent": {"N": 73, "O": 27}}, {"branches": 2, "range_cm-1": [1058, 1069], "kinetic_energy_percent": {"O": 97}}, {"branches": 2, "range_cm-1": [1233, 1387], "kinetic_energy_percent": {"N": 73, "O": 27}}, {"branches": 2, "range_cm-1": [1421, 1528], "kinetic_energy_percent": {"N": 68, "O": 32}}], "zero_point_energy_meV_per_atom": 105.1, "vibrational_free_energy_meV_per_atom": {"50 K": 105, "100 K": 103, "200 K": 95, "298 K": 80, "600 K": 6, "1000 K": -141}, "vibrational_entropy_J_per_K_mol_atoms": {"50 K": 1.3, "100 K": 4.8, "200 K": 11.5, "298 K": 17.0, "600 K": 29.5, "1000 K": 40.7}, "isochoric_heat_capacity_J_per_K_mol_atoms": {"50 K": 2.8, "100 K": 7.3, "200 K": 12.2, "298 K": 15.2, "600 K": 20.5, "1000 K": 23.0}, "isochoric_specific_heat_at_298_K_J_per_g_K": 0.728, "mean_on_site_force_constant_N_per_m": {"Cu": 184, "N": 901, "O": 386}, "rms_displacement_along_one_axis_at_298_K_Å": {"Cu": 0.108, "N": 0.102, "O": 0.12}, "rms_displacement_along_one_axis_at_0_K_Å": {"Cu": 0.046, "N": 0.053, "O": 0.064}, "rms_displacement_by_axis_at_298_K_Å": {"Cu": {"a": 0.085, "b": 0.101, "c": 0.13}, "N": {"a": 0.091, "b": 0.102, "c": 0.109}, "O": {"a": 0.102, "b": 0.112, "c": 0.138}}}, "structure": {"cell": {"a": 4.523, "b": 4.753, "c": 4.955, "alpha": 93.61, "beta": 90.5, "gamma": 117.87}, "sites": [["Cu", "1a", 0, 0, 0], ["N", "2i", 0.3404, 0.6728, 0.7631], ["O", "2i", 0.0661, 0.6841, 0.7661], ["O", "2i", 0.3398, 0.4144, 0.7466], ["O", "2i", 0.3901, 0.066, 0.2283]], "relaxed_in": "r²SCAN+rVV10", "starting_structure": "a calculated one from the Alexandria database"}, "ground_state": {"method": "r²SCAN+rVV10", "program": "dft", "energy_above_hull_meV_per_atom": 7, "magnetic_order": "ferromagnetic", "kind_of_order_is_decided_in_this_method": false}, "notes_on_the_results": {"notes": ["For the interpolation, each force constant, apart from the dipoles' part, which is summed by Ewald's method, is shared among its pair's periodic images, with weights that fall as the seventh power of their distance, and the shares are then adjusted to meet Born and Huang's conditions of rotational invariance and zero stress. That leaves the modes at the superlattice's own wavevectors as they were calculated.", "Calculated apart, the lowest mode is 42 cm⁻¹ at q = (1/6, −1/6, 1/6), where the interpolation gives 40, and 31 cm⁻¹ at q = (0, 1/5, 0), where the interpolation gives 31.", "The zone's boundary is listed only where a wave doubles the cell. The softest mode there has 50% of its kinetic energy on O, 36% on Cu and 14% on N.", "The displacements are rough, since they rest on long waves that slide layers, chains or molecules past one another.", "The forces are those of its calculated ferromagnetic order at 0 K.", "The dispersion's lines are in the reciprocal axes of the conventional cell, and run from Γ up to the wave that doubles the primitive cell. A point with * is interpolated, which is least sure for the lowest branches, and can make a real mode imaginary, or an imaginary one real. At ζ = 0 the longitudinal modes have their shift for that direction. On a superlattice under 10 Å across, a low mode with * can be off by half or more, as one was in our test of HfVGe.", "The remaining notes are on the crystal's structure and ground state.", "The crystal lies 7 meV per atom above another structure of this formula, one from the Materials Project in space group Pmn2_1.", "The magnetic order is undecided, since the lowest states are too close to rank with confidence."]}, "run_times": {"this_property": ["r²SCAN+rVV10 single point, 166 runs (spin-polarised): from 12 s (9 atoms, 720 k-points) to 4.4 min (54 atoms, 108 k-points) on 16 vCPUs, summing to 2.7 h.", "PBEsol+U single point, 4 runs (9 atoms, spin-polarised): from 6 s (48 k-points, light settings) to 13 s (120 k-points) on 4 vCPUs (Intel Xeon), summing to 36 s.", "PBEsol+U search for the lowest filling of the orbitals, 2 runs (9 atoms, 36 k-points, spin-polarised, light settings): 4 to 9 s each on 4 vCPUs.", "PBEsol+U relaxation, 3 runs (9 atoms, spin-polarised): from 5 s (100 k-points, 2 steps) to 18 s (120 k-points, 12 steps) on 16 vCPUs, summing to 37 s.", "PBEsol+U single point with band energies, 3 runs (9 atoms, 384 k-points, spin-polarised): from 11 s (bands at 45 k-points) to 14 s (bands at 324 k-points) on 16 vCPUs, summing to 37 s.", "PBEsol+U DFPT permittivity and Born charges with their ground state (9 atoms, 252 k-points, further k-points of its own for the field's response, spin-polarised): 18 s on 16 vCPUs (AMD EPYC).", "phonopy, phonon spectrum and thermal properties from given force constants (9 atoms): 6 s on 4 vCPUs (AMD EPYC).", "phonopy, phonon spectrum and thermal properties from given force constants (9 atoms): 64 s on 1 vCPU (Intel Xeon).", "phonopy, phonon density of states from given force constants (9 atoms): 27 s on 1 vCPU (Intel Xeon).", "phonopy, phonon dispersion from given force constants (9 atoms): 1 s on 1 vCPU (Intel Xeon).", "Together these used 43 vCPU-hours."]}}